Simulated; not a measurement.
{"formula": "ZrMo3", "space_group": "P4/mmm", "property": "electric field gradients and quadrupole couplings", "method": {"name": "r²SCAN", "program": "dft", "known_error": "In our tests on 74 crystals, 83 quadrupole couplings of various elements lay typically 10% from the measured ones, and within 25% four times in five, though small ones can be far off."}, "notes": ["The gradients are for atoms at rest. Vzz is the tensor's principal value of largest size. A coupling is the size of eQVzz/h, for the isotope's tabulated quadrupole moment Q (Stone, IAEA, INDC(NDS)-0833, 2021). A site's number counts its element's sites in the structure's order."], "caution": "Some of these results are doubtful; see the notes after them.", "structure": {"cell": {"a": 3.215, "c": 6.574}, "sites": [["Zr", "1a", 0, 0, 0], ["Mo", "1b", 0, 0, 0.5], ["Mo", "2h", 0.5, 0.5, 0.2676]], "relaxed_in": "r²SCAN", "starting_structure": "a calculated one from the Alexandria database"}, "values": {"sites": {"Zr": {"Vzz_1e21_V_per_m2": 0.49, "asymmetry": 0.0, "isotope": "91Zr", "quadrupole_coupling_size_MHz": 2.07, "highest_NQR_line_MHz": 0.62}, "Mo1": {"Vzz_1e21_V_per_m2": -2.17, "asymmetry": 0.0, "Vzz_axis": "along c", "isotope": "95Mo", "quadrupole_coupling_size_MHz": 1.15, "highest_NQR_line_MHz": 0.346}, "Mo2": {"Vzz_1e21_V_per_m2": 1.84, "asymmetry": 0.0, "Vzz_axis": "along c (towards a neighbouring Mo)", "isotope": "95Mo", "quadrupole_coupling_size_MHz": 0.977, "highest_NQR_line_MHz": 0.293}}}, "ground_state": {"method": "r²SCAN", "program": "dft", "energy_above_hull_meV_per_atom": 103, "magnetic_order": "none"}, "notes_on_the_results": {"notes": ["By Löwdin's projections, Mo1's d orbitals hold 5.21 electrons, and dxy + dx²−y² − (dxz + dyz)/2 − dz² is −0.04, with z along the axis of Vzz; Mo2's d orbitals hold 5.34 electrons, and dxy + dx²−y² − (dxz + dyz)/2 − dz² is 0.00, with z along the axis of Vzz. These counts move charge from anions to cations, so they compare only between sites with like neighbours, and to about 0.03 electron. A positive imbalance makes Vzz more positive, but uneven p orbitals, which aren't counted, often outweigh it.", "At Zr, a coarser mesh of k-points may change the gradient by up to a quarter, or by 0.04 × 10²¹ V/m² where it is small."]}, "run_times": {"this_property": ["r²SCAN single point with electric field gradients (4 atoms, 14,872 k-points): 12 s on 16 vCPUs (AMD EPYC).", "r²SCAN single point with electric field gradients (4 atoms, 5,776 k-points): 29 s on 4 vCPUs (Intel Xeon).", "r²SCAN single point (4 atoms, 3,150 k-points): 23 s on 4 vCPUs (Intel Xeon).", "Together these used 6.7 vCPU-minutes."]}}